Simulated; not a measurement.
{"formula": "Zr4Ru7Si6", "space_group": "Im-3m", "property": "relaxed structure and formation energy", "method": {"name": "r²SCAN", "program": "dft", "known_error": "On alloys and other crystals with few anions or none in our tests, it missed measured formation enthalpies by 0.05 eV per atom and volumes by 1.5% on average. Its competing phases and elements may have used any of our builds. Put on one zero, their energies agreed within 0.13 meV per atom in nine of ten, but about one magnetic run in fifty ended in another state."}, "notes": ["A learned potential took the relaxation's first steps, and DFT finished it. No distortion of lower symmetry was looked for, except any that an order of spins or orbitals brings, so the crystal may be unstable against one.", "The hull is built from a list of measured and predicted phases of these elements, in the same method. Most of those were relaxed by a learned potential and then loosely by DFT, which in a few left the potential's cell as it was.", "In our tests the cohesive energies of 22 transition metals missed by 0.4 eV per atom on average, and a compound carries its elements' errors in proportion.", "The states at the Fermi level are averaged over about 0.1 eV.", "A label such as Ru1 counts that element's sites, in the structure's order.", "The formation energy is relative to ω-Zr (lower in r²SCAN than its usual form), hcp Ru and diamond Si.", "Our list of phases has no other structure of this formula, so none was compared."], "values": {"formation_energy_eV_per_atom": -0.83, "energy_above_hull_meV_per_atom": 46, "cohesive_energy_eV_per_atom": 6.41, "band_gap_eV": 0.0, "states_at_fermi_level_per_eV_per_atom": 0.51, "unenhanced_sommerfeld_coefficient_mJ_per_K2_per_mol_of_atoms": 1.2, "density_g_per_cm3": 7.97, "volume_Å3_per_atom": 15.21, "magnetic_order": "none", "dimensions_of_bonding": 3, "is_polar": false, "nearest_neighbours_Å": {"Ru–Si": 2.51, "Zr–Ru": 2.84}, "neighbours": {"Zr": "8 Ru (6 at 2.84 and 2 at 3.48 Å) and 6 Si at 2.88 Å", "Ru1": "6 Si at 2.51 Å and 8 Zr at 3.48 Å", "Ru2": "4 Si at 2.51 Å, 4 Ru at 2.84 Å and 4 Zr at 2.84 Å [cuboctahedron]", "Si": "5 Ru at 2.51 Å and 4 Zr at 2.88 Å"}, "shortest_distances_of_other_pairs_Å": {"Si–Si": 3.0}, "lowest_mixture_of_other_formulas": [{"formula": "ZrRuSi", "space_group": "Ima2", "share_of_atoms": 0.618, "formation_energy_eV_per_atom": -0.999, "structure_is_by_analogy": true}, {"formula": "ZrRu4Si2", "space_group": "Pnma", "share_of_atoms": 0.206, "formation_energy_eV_per_atom": -0.696, "structure_is_by_analogy": true}, {"formula": "RuSi", "space_group": "P2_13", "share_of_atoms": 0.176, "formation_energy_eV_per_atom": -0.66, "structure_is_from": "the Materials Project"}], "energy_above_that_mixture_meV_per_atom": 46}, "structure": {"cell": {"a": 8.027}, "sites": [["Zr", "8c", 0.25, 0.25, 0.25], ["Ru", "2a", 0, 0, 0], ["Ru", "12d", 0.25, 0, 0.5], ["Si", "12e", 0.3131, 0, 0]], "relaxed_in": "r²SCAN", "before_relaxation": {"source": "a calculated one from the Alexandria database", "space_group": "Im-3m", "cell": {"a": 8.069}, "sites": [["Zr", "8c", 0.25, 0.25, 0.25], ["Ru", "2a", 0, 0, 0], ["Ru", "12d", 0.25, 0, 0.5], ["Si", "12e", 0.3119, 0, 0]]}}, "notes_on_the_results": {"notes": ["The ZrRuSi in the mixture lies 10 meV per atom below a measured form, which is in space group P-62m (COD 1527597).", "No lower state came from starting with parallel or opposed spins."]}, "run_times": {"relaxation_and_ground_state": ["The learned potential PET-MAD, first guess at the structure, which DFT may not use (17 atoms): 13 s on 4 vCPUs (AMD EPYC).", "r²SCAN single point, 9 runs (17 atoms): from 7 s (5×5×5 k-mesh, light settings) to 25 s (7×7×7 k-mesh) on 4 vCPUs (Intel Xeon), summing to 2.4 min.", "r²SCAN single point, 3 runs (34 atoms, 54 k-points, spin-polarised, light settings): 7 to 15 s each on 16 vCPUs (AMD EPYC), summing to 30 s.", "r²SCAN relaxation (17 atoms, 6×6×6 k-mesh, 4 steps): 7 s on 16 vCPUs (AMD EPYC).", "r²SCAN single point with band energies (17 atoms, 6×6×6 k-mesh, bands at 50 k-points): 6 s on 16 vCPUs (AMD EPYC).", "Together these used 22 vCPU-minutes."]}}